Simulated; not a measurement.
{"formula": "Ti5PdIn4", "space_group": "P4/mmm", "property": "relaxed structure and formation energy", "method": {"name": "r²SCAN", "program": "dft", "known_error": "On alloys and other crystals with few anions or none in our tests, it missed measured formation enthalpies by 0.05 eV per atom and volumes by 1.5% on average. Its competing phases and elements may have used any of our builds. Put on one zero, their energies agreed within 0.13 meV per atom in nine of ten, but about one magnetic run in fifty ended in another state."}, "notes": ["A learned potential took the relaxation's first steps, and DFT finished it. No distortion of lower symmetry was looked for, except any that an order of spins or orbitals brings, so the crystal may be unstable against one.", "The hull is built from a list of measured and predicted phases of these elements, in the same method. Most of those were relaxed by a learned potential and then loosely by DFT, which in a few left the potential's cell as it was.", "In our tests the cohesive energies of 22 transition metals missed by 0.4 eV per atom on average, and a compound carries its elements' errors in proportion.", "The states at the Fermi level are averaged over about 0.1 eV.", "A label such as Ti1 counts that element's sites, in the structure's order.", "The formation energy is relative to ω-Ti (lower in r²SCAN than its usual form), fcc Pd (ferromagnetic in r²SCAN, unlike the real metal; the moments lower that metal by about 10 meV per Pd atom) and tetragonal In.", "Our list of phases has no other structure of this formula, so none was compared.", "r²SCAN can give a metal moments that are too large, or that the real one lacks, and can choose the wrong order."], "structure": {"cell": {"a": 2.965, "c": 21.043}, "sites": [["Ti", "1a", 0, 0, 0], ["Ti", "2g", 0, 0, 0.2051], ["Ti", "2g", 0, 0, 0.4141], ["Pd", "1d", 0.5, 0.5, 0.5], ["In", "2h", 0.5, 0.5, 0.1019], ["In", "2h", 0.5, 0.5, 0.3094]], "relaxed_in": "r²SCAN", "before_relaxation": {"source": "a calculated one from the Alexandria database", "space_group": "P4/mmm", "cell": {"a": 2.975, "c": 20.825}, "sites": [["Ti", "1a", 0, 0, 0], ["Ti", "2g", 0, 0, 0.2061], ["Ti", "2g", 0, 0, 0.4128], ["Pd", "1d", 0.5, 0.5, 0.5], ["In", "2h", 0.5, 0.5, 0.1032], ["In", "2h", 0.5, 0.5, 0.3095]]}}, "values": {"formation_energy_eV_per_atom": -0.316, "energy_above_hull_meV_per_atom": 14, "cohesive_energy_eV_per_atom": 4.03, "band_gap_eV": 0.0, "states_at_fermi_level_per_eV_per_atom": 0.47, "unenhanced_sommerfeld_coefficient_mJ_per_K2_per_mol_of_atoms": 1.1, "density_g_per_cm3": 7.23, "volume_Å3_per_atom": 18.5, "magnetic_order": "antiferromagnetic", "kind_of_order_is_decided_in_this_method": false, "net_moment_μB_per_formula_unit": 0.0, "dimensions_of_bonding": 3, "is_polar": false, "nearest_neighbours_Å": {"Ti–Pd": 2.77, "In–In": 2.96, "Ti–Ti": 2.96}, "neighbours": {"Ti1": "4 Ti at 2.96 Å and 8 In at 3.00 Å [cuboctahedron]", "Ti2": "4 Ti at 2.96 Å and 8 In (4 at 3.02 and 4 at 3.04 Å) [cuboctahedron]", "Ti3": "4 Pd at 2.77 Å, 4 Ti at 2.96 Å and 4 In at 3.04 Å [cuboctahedron]", "Pd": "8 Ti at 2.77 Å and 4 Pd at 2.96 Å [cuboctahedron]", "In1": "4 In at 2.96 Å and 8 Ti (4 at 3.00 and 4 at 3.02 Å) [cuboctahedron]", "In2": "4 In at 2.96 Å and 8 Ti at 3.04 Å [cuboctahedron]"}, "lowest_mixture_of_other_formulas": [{"formula": "TiIn", "space_group": "P4/mmm", "share_of_atoms": 0.65, "formation_energy_eV_per_atom": -0.263, "structure_is_from": "the Materials Project"}, {"formula": "Ti3Pd2In3", "space_group": "P-62m", "share_of_atoms": 0.2, "formation_energy_eV_per_atom": -0.451, "structure_is_from": "OQMD"}, {"formula": "Ti2Pd", "space_group": "I4/mmm", "share_of_atoms": 0.15, "formation_energy_eV_per_atom": -0.453, "structure_is_from": "the Materials Project"}], "energy_above_that_mixture_meV_per_atom": 14}, "notes_on_the_results": {"notes": ["The magnetic order is undecided.", "The search for the ground state also went on from the structure and moments of another calculation of this crystal, which had ended lower than its usual starts, and whose times aren't counted here."]}, "run_times": {"relaxation_and_ground_state": ["The learned potential PET-MAD, first guess at the structure, which DFT may not use (10 atoms): 13 s on 4 vCPUs (AMD EPYC).", "r²SCAN single point (10 atoms, 64 k-points, spin-polarised): 34 s on 4 vCPUs (AMD EPYC).", "r²SCAN single point, 7 runs (20 atoms, spin-polarised, light settings): from 24 s to 99 s (both of those: 98 k-points) on 16 vCPUs (AMD EPYC), summing to 7.1 min.", "r²SCAN relaxation, with its SCF unconverged (10 atoms, 200 k-points, spin-polarised): 53 s on 16 vCPUs (AMD EPYC).", "r²SCAN relaxation (10 atoms, 200 k-points, spin-polarised, 5 steps): 7.7 min on 16 vCPUs (AMD EPYC).", "r²SCAN single point, 13 runs (10 atoms, light settings): from 9 s (196 k-points) to 86 s (196 k-points, spin-polarised) on 4 vCPUs (AMD EPYC), summing to 8.5 min.", "r²SCAN single point, 17 runs (spin-polarised): from 14 s (20 atoms, 144 k-points, light settings) to 2.1 min (40 atoms, 72 k-points, light settings) on 16 vCPUs (AMD EPYC), summing to 7.7 min.", "r²SCAN relaxation (10 atoms, 576 k-points, spin-polarised, 7 steps): 1.8 min on 16 vCPUs (AMD EPYC).", "r²SCAN single point, 5 runs (20 atoms, 288 k-points, spin-polarised): 79 s to 5.1 min each on 4 vCPUs (Intel Xeon), summing to 17 min.", "r²SCAN relaxation, 4 runs (20 atoms, 169 k-points, spin-polarised): from 2.2 min (5 steps) to 5.2 min (4 steps) on 4 vCPUs (Intel Xeon), summing to 13 min.", "r²SCAN single point with band energies (20 atoms, 288 k-points, bands at 104 k-points, spin-polarised): 5.2 min on 4 vCPUs (Intel Xeon).", "Together these used 9.7 vCPU-hours."]}}